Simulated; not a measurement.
{"formula": "ZnTe", "space_group": "F-43m", "property": "sound speeds, the Debye temperature, and rough estimates of the thermal conductivity", "method": {"name": "Christoffel's equation for sound, starting from the crystal as relaxed in LAK", "program": "VASP 6.6.1", "run_in": "LAK", "by_quantity": ["Debye temperature, longitudinal speed of sound, transverse speed of sound: LAK, from the elastic constants"], "in_general": "The elastic constants, from strained cells in the ground state's own method, give the speeds and the Debye temperature. Cahill's model gives the conductivity of a glass, and Slack's formula a rough one for the crystal, with no scattering calculated and the anharmonicity guessed from Poisson's ratio. In our test on 51 measured crystals, with r²SCAN's elastic constants, Slack's was typically off by a factor of 2.6, either way. The ground state's own program gives the stresses. Our own scripts fit the elastic constants to them, and apply the published formulas."}, "structure": {"cell": {"a": 6.223}, "sites": [["Zn", "4a", 0, 0, 0], ["Te", "4c", 0.25, 0.25, 0.25]], "relaxed_in": "LAK", "starting_structure": "a measured one from the Crystallography Open Database"}, "values": {"longitudinal_sound_speed_of_a_polycrystal_in_km/s": 3.86, "shear_sound_speed_of_a_polycrystal_in_km/s": 2.16, "Debye_mean_of_the_sound_speeds_in_km/s": 2.37, "highest_sound_speed_in_any_direction_in_km/s": 4.14, "lowest_sound_speed_in_any_direction_in_km/s": 1.71, "acoustic_impedance_of_a_polycrystal_in_MRayl": 20.5, "Debye_temperature_from_the_elastic_constants_in_K": 227, "least_lattice_thermal_conductivity_at_300_K_by_Cahill's_model_in_W/(m_K)": 0.45, "lattice_thermal_conductivity_at_300_K_by_Slack's_formula_in_W/(m_K)": 9.0}, "notes_on_the_results": {"notes": ["Sound, from the elastic constants by VASP's LAK: in a polycrystal 3.86 km/s lengthwise and 2.16 in shear, from a bulk modulus of 46.1 GPa, a shear modulus of 24.7 GPa and a density of 5.32 g/cm³. Its acoustic impedance is 20.5 MRayl.", "The three waves' speeds in km/s are 3.55, 2.52 and 2.52 along a. Over all directions they range from 1.71 to 4.14.", "Debye temperature: 227 K, from a mean speed of 2.37 km/s, which is over the single crystal's directions and weights the slowest waves most.", "Cahill's model gives 0.45 W/(m K) at 300 K for the conductivity that its lattice would have as a glass, which is roughly the least that it could have.", "Slack's formula gives 9 W/(m K) at 300 K, for 2 atoms in the primitive cell and a Grüneisen parameter of 1.61, which is only guessed from Poisson's ratio, 0.27. No scattering of phonons was calculated."]}, "run_times": {"this_calculation": ["The learned potential PET-OMat, finite-difference Hessian to precondition DFT's relaxation, 2 runs (2 atoms): 7 s each on 4 vCPUs (AMD EPYC).", "VASP, LAK relaxation in a fixed cell for the elastic constants, 2 runs (2 atoms, 7×7×7 k-mesh, 3 steps): 74 to 79 s each on 4 vCPUs (AMD EPYC).", "Together these used 11 vCPU-minutes."]}}